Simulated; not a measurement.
{"formula": "NH4CsF2", "space_group": "Pnma", "property": "point defect", "of": {"defect": "S on F's site", "site": ["F", "4c", 0.2593, 0.25, 0.4984]}, "method": {"name": "HSE06 supercell at one k-point, with the atoms held where r²SCAN left them after a search in PBEsol, and corrected for its size", "program": "VASP 6.6.1, with our DFT code for the band gap and the permittivities, and pydefect 0.10.1 for the correction"}, "notes": ["The remaining notes are on the crystal's structure and ground state.", "The gap in r²SCAN is typically 20 to 30% too narrow, by our tests."], "caution": "Some of these results are doubtful; see the notes after them.", "values": {"host_band_gap_eV": 7.72, "stable_charges": [3, 1, 0, -1], "further_charges_may_be_stable": true, "transition_levels": [{"charges": "+3/+1", "above_valence_band_eV": 2.36, "below_conduction_band_eV": 5.35}, {"charges": "+1/0", "above_valence_band_eV": 3.36, "below_conduction_band_eV": 4.36}, {"charges": "0/-1", "above_valence_band_eV": 4.35, "below_conduction_band_eV": 3.37}]}, "structure": {"cell": {"a": 7.189, "b": 4.139, "c": 13.622}, "sites": [["Cs", "4c", 0.1084, 0.25, 0.1444], ["N", "4c", 0.3574, 0.25, 0.8934], ["H", "4c", 0.2658, 0.25, 0.8331], ["H", "4c", 0.4895, 0.25, 0.8639], ["H", "8d", 0.1698, 0.545, 0.4361], ["F", "4c", 0.1365, 0.25, 0.7398], ["F", "4c", 0.2593, 0.25, 0.4984]], "relaxed_in": "r²SCAN", "starting_structure": "a calculated one from the Materials Project"}, "ground_state": {"method": "r²SCAN", "program": "our DFT code", "energy_above_hull_meV_per_atom": 0, "magnetic_order": "none"}, "notes_on_the_results": {"notes": ["Charges from +3 to −1 were calculated, in a supercell of 128 atoms whose images lie 11.0 Å apart. There, at one mean-value k-point, away from Γ, VASP relaxed 18 defect structures with PBEsol, and then, with r²SCAN, the best at each charge that the defect held. A relaxation stops, often at its first step in the second functional, once it is predicted to gain under 4 meV more in the first or 8 meV in the second, and that gain is counted. One that runs out of steps may have up to 50 meV left. The size correction (after Kumagai and Oba) uses a static permittivity of 6.5 to 9.2 by axis. Of two sites it is on the one that is lowest at a charge of −1, by 0.19 eV in PBEsol. Its other charges were started only there, and on another site its levels may differ.", "VASP then ran HSE06 on five of the defect's structures and on the perfect cell, with the atoms held. Those are the states that were stable in r²SCAN or might become so, and the hybrid hasn't tested any other charge. The valence-band top is the perfect cell's highest level, moved by r²SCAN's step from its k-point to the true top, and the gap of 7.7 eV is HSE06's by our DFT code.", "As the Fermi level rises through the gap, the defect's charge goes from +3 to +1, then 0, then −1. (+3/+1) lies 2.36 eV above the valence-band top and 5.35 eV below the conduction-band bottom. It takes more than one electron at once (negative U), and there the charge +2 lies 0.33 eV higher. (+1/0) lies 3.36 eV above the valence-band top and 4.36 eV below the conduction-band bottom. (0/−1) lies 4.35 eV above the valence-band top and 3.37 eV below the conduction-band bottom.", "Counting from the valence-band top, the study from r²SCAN's energies, in the same gap, has (+3/+1) at 2.37 eV; (+1/0) at 3.14 eV; (0/−1) at 4.33 eV.", "At a charge of −1, it has 3 H at 1.94 to 2.05 Å, where F had 2 H at 1.62 Å, and one H atom has moved 0.8 Å towards the defect's site. At a charge of 0, with one unpaired electron and 93% of the atoms' spin on one S, it has 2 H at 2.10 Å, where F had 2 H at 1.62 Å. At a charge of +1, it has 1 F at 1.75 Å, where F had 2 H at 1.62 Å (of which 2 H are now 2.27 Å away), and lies 0.4 Å off the site, and one F atom has moved 1.3 Å towards the defect's site. At a charge of +3, it has 3 F at 1.64 to 1.92 Å, where F had 2 H at 1.62 Å (of which 2 H are now 2.88 to 3.46 Å away), and lies 2.0 Å off the site, and one F atom has moved 3.1 Å towards the defect's site.", "No charge more positive than +3 was calculated, though it may reach one, so a level may be missing. At a charge of +3 it has moved so far that it is really an interstitial beside a vacancy. Only the nearest neighbours are listed, so longer bonds may be left out.", "In the study in r²SCAN, the last hole at a charge of +3 is bound hardly more deeply, if at all, than one that traps itself in the perfect crystal, which gains 2.64 eV with its self-interaction avoided. So it may belong or pass to the host, and that charge may not be stable. HSE06 often makes so wide a gap too narrow, by a few tenths of an eV or, in the widest, by over 2 eV, so levels may lie further from one edge or both than is given, and one just inside the true gap may be missed."], "on_the_method": {"known_error": "Only two deep acceptors' levels were checked, which were 0.06 and 0.13 eV deeper than measured."}}, "run_times": {"this_property": ["Our DFT code, r²SCAN single point (32 atoms, 24 k-points): 13 s on 4 vCPUs (AMD EPYC).", "Our DFT code, r²SCAN single point (32 atoms, 96 k-points): 8 s on 16 vCPUs (AMD EPYC).", "Our DFT code, HSE06 single point with band energies (32 atoms, 18 k-points, bands at 1 k-point): 39 s on 16 vCPUs (AMD EPYC).", "Our DFT code, r²SCAN single point with band energies (32 atoms, 48 k-points, bands at 4 k-points): 22 s on 4 vCPUs (AMD EPYC).", "Our DFT code, r²SCAN DFPT Γ-point phonons, permittivity and Born charges with their ground state (32 atoms, 24 k-points, further k-points of its own for the field's response): 57 s on 16 vCPUs (AMD EPYC).", "pydefect, finite-size charge corrections, 23 runs: 2 to 4 s each on 4 vCPUs, summing to 57 s.", "Its runs, timed or not, include those on the perfect crystal, and the semilocal search for the defect's structures."]}}